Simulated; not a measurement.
{"formula": "ZnSiP2", "space_group": "I-42d", "property": "the elastic constants, and the bulk, shear and Young's moduli", "method": {"name": "small strains, starting from the crystal as relaxed in LAK", "program": "VASP 6.6.1", "run_in": "LAK", "as_run": ["VASP strained the relaxed crystal, in LAK."], "in_general": "The cell is strained slightly along each independent direction, its atoms are relaxed, and the elastic constants are read from the stresses, in the ground state's own method and magnetic order. The moduli are Hill's means for a dense polycrystal at 0 K. They say how a perfect crystal gives at first, and nothing of when it yields or breaks. Our DFT code, VASP or ABINIT gives the forces and stresses, and our own scripts fit the constants to them. Outside our DFT code they also relax the atoms, and they correct VASP's stress for its cutoff."}, "notes": ["VASP strained the relaxed crystal, in LAK."], "values": {"bulk_modulus_in_GPa": 93, "shear_modulus_in_GPa": 62, "Young's_modulus_in_GPa": 153}, "structure": {"cell": {"a": 5.436, "c": 10.53}, "sites": [["Zn", "4a", 0, 0, 0], ["Si", "4b", 0, 0, 0.5], ["P", "8d", 0.2714, 0.25, 0.125]], "relaxed_in": "LAK", "starting_structure": "a calculated one from the Open Quantum Materials Database"}, "notes_on_the_results": {"notes": ["Elastic constants in GPa (atoms relaxed under strains of about 1%, x along a and y in the plane of a and b): C₁₁ = 152, C₁₂ = 59.7, C₁₃ = 65.1, C₃₃ = 150, C₄₄ = 80.0, C₆₆ = 76.7.", "A polycrystal, by Hill's mean: bulk modulus 92.6 GPa, shear modulus 62.4 GPa, Young's modulus 153 GPa, Poisson's ratio 0.22."]}, "run_times": {"this_calculation": ["The learned potential PET-OMat, finite-difference Hessian to precondition DFT's relaxation, 4 runs (8 atoms): 10 to 11 s each on 4 vCPUs (AMD EPYC), summing to 42 s.", "VASP, LAK relaxation in a fixed cell for the elastic constants, 4 runs (8 atoms, 147 k-points): from 2.2 min (3 steps) to 6.1 min (6 steps) on 16 vCPUs (AMD EPYC), summing to 16 min.", "Together these used 4.2 vCPU-hours."]}}